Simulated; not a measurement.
{"material": "P6₃/mcm Y₅Si₃(10-10) on I4₁md NbP(001)", "family": "joints between two conductors", "design": {"substrate": "NbP", "film": "Y5Si3", "fit": 1}, "method": "One abrupt interface between two stoichiometric slabs in vacuum, at 0 K, with the film strained to the substrate. Indices are on the axes of each space group's standard setting. Each crystal was relaxed beforehand in r²SCAN+rVV10 in VASP. The learned potential PET-MAD ranked its faces and endings, and with D3 chose the arrangement, and but for magnetic metals and some other magnets set the film's thinning and inner displacements and each slab's far face, which DFT holds as they are. On earlier builds of our DFT code (PAW, 480 eV, dipole correction), r²SCAN+rVV10 first relaxed up to 6 Å on each side of the interface, and the same atoms of each slab alone, for up to three pairs of endings. The reported pair is the one that then had the highest work of separation less the cost of its two cuts, which is the potential's less what the bare slabs gain in DFT. The (001) of NbP is cut with its metal outermost. Wherever its bare slab's outer plane isn't yet wholly of P, the method starts that slab again with its outer bilayer slid and turned over, so that each Nb lies over an atom of P in the next bilayer, and each P over one of Nb. The film is then joined to the substrate again. PET-MAD, with D3, tries 48 placings of the two relaxed slabs as rigid bodies, and r²SCAN+rVV10 relaxes the best. That cell ends 0.64 J/m² below the first, so it's reported, and its positions from the learned potential are that placing's. In the reported joined cell, NbP's outer plane is wholly of P. The other bare slab is the search's own, and may not be its lowest.", "check_against_measurements": {"summary": "The works were compared with published values for 30 pairs. The 6 pairs of solid elements, whose values rest on estimated surface energies, were 0.27 J/m² off (root mean square), but the 24 of a metal on a carbide, nitride or boride, mostly measured as liquid drops and then raised by 28% (the median by which the solid metals' calculated surface energies exceed their liquids' measured surface tensions), were 1.3 J/m² too high on average, and their differences hardly beat predicting none (1.15 against 1.26 J/m²). The work functions of 41 faces, nearly all of elements, were 0.31 eV off, and 0.11 eV too low on average. Works between other compounds, and the distance, are unchecked. About a fifth of the library was added after this comparison: most of its magnets, ordered alloys and semimetals, every crystal of over 24 atoms, and those with Pr, Nd or a noble gas.", "properties": {"work of separation": {"bar": "missed, with an error in a change of 1.18 J/m², against a bar of 0.45 and 1.44 for predicting no change", "least_change_taken_as_resolved": "1.45 J/m²"}, "contact potential": {"bar": "missed, with an error in a change of 0.41 eV, against a bar of 0.30 and 0.82 for predicting no change", "least_change_taken_as_resolved": "0.45 eV"}}}, "warnings": ["Nothing tests how far the two crystals would react in time, or whether this interface could be grown. Other faces, endings or oxygen contents can give very different values."], "caution": "Some of these results are doubtful; see the notes after them.", "substrate": {"formula": "NbP", "space_group": "I4_1md", "lattice_lengths_A": [3.334, 3.334, 11.399], "face": "(001)", "cells_in_the_ending": 1, "outer_planes_before_relaxing": "Nb, P at 0.9 Å, Nb at 2.8 Å", "on_the_relaxed_bare_face": "each element's outermost atom lies at a depth of 0.0 Å for P and 0.9 Å for Nb", "bare_work_function_eV": 4.6}, "film": {"formula": "Y5Si3", "space_group": "P6_3/mcm", "lattice_lengths_A": [8.437, 8.437, 6.378], "face": "(10-10)", "cells_in_the_ending": 1, "outer_planes_before_relaxing": "Y₂, Y₂ at 0.7 Å, Si₂ at 1.1 Å, Si₂ at 2.6 Å", "on_the_relaxed_bare_face": "each element's outermost atom lies at a depth of 0.0 Å for Y and 0.9 Å for Si", "note": "The lattice lengths are the unstrained crystal's, and the bare levels the strained film's.", "bare_work_function_eV": 3.09}, "fit": "2 cells of Y₅Si₃(10-10) on 10 of NbP(001), with [0001] along [010], in 111.2 Å² and 164 atoms; the film is strained by +4.6% and −1.2% in the plane and −0.3% along its normal", "values": {"work_of_separation_J_per_m2": 2.44, "shortest_distance_across_A": 2.71, "contact_potential_eV": -1.52}, "standard_errors": {}, "definitions": {"work_of_separation_J_per_m2": "The energy to part the interface into two relaxed slabs, with the film still strained.", "shortest_distance_across_A": "The shortest distance between an atom of the substrate and one of the film.", "contact_potential_eV": "The film's work function less the substrate's, on the bare faces that join."}, "search": ["the learned potential PET-MAD, with D3's dispersion, relaxed 30 placings of 3 pairs of endings, and has a work of separation of 3.27 J/m² for the first joined cell, against its own bare slabs", "NbP ends, before relaxing and in one cell of its face, in Nb, P at 0.9 Å, Nb at 2.8 Å", "Y₅Si₃ ends, before relaxing and in one cell of its face, in Y₂, Y₂ at 0.7 Å, Si₂ at 1.1 Å, Si₂ at 2.6 Å"], "other_endings": ["ranked 0.00 J/m² behind, before the first pair was started again, was the pair with Y₅Si₃ ending in Y₂Si₂, Y₂ at 1.8 Å, Y₂ at 2.4 Å, Si₂ at 2.9 Å", "ranked 0.03 J/m² behind, before the first pair was started again, was the pair with Y₅Si₃ ending in Si₂, Y₂ at 0.4 Å, Y₂ at 1.1 Å, Y₂Si₂ at 2.9 Å", "only the first pair of endings was started again, so the others' values aren't given", "another pair of endings tied with the first, in that ranking or in the potential's alone"], "bonding": "shortest distance across 2.71 Å (Y–P, the film's atom first); contacts within 1.17 times their covalent radii and 0.7 Å of both atoms' shortest: Y–P 16.2 per nm² at 2.71–3.04 Å, Y–Nb 3.6 per nm² at 2.98–3.34 Å", "structure": {"cell_A": [[6.669, 0.0, 0.0], [0.0, 16.672, 0.0], [0.0, 0.0, 40.32]], "symbols": "P Nb P Nb P Nb P Nb P Nb P Nb P Nb P Nb P Nb P Nb P Nb P Nb P Nb P Nb P Nb P Nb P Nb P Nb P Nb P Nb P Nb P Nb P Nb P Nb P Nb P Nb P Nb P Nb P Nb P Nb P Nb P Nb P Nb P Nb P Nb P Nb P Nb P Nb P Nb P Nb P Nb P Nb P Nb P Nb P Nb P Nb P Nb P Nb P Nb P Nb Y Y Si Si Y Y Y Y Si Si Si Si Y Y Y Y Y Y Si Si Y Y Y Y Si Si Si Si Y Y Y Y Y Y Si Si Y Y Y Y Si Si Si Si Y Y Y Y Y Y Si Si Y Y Y Y Si Si Si Si Y Y Y Y", "substrate_atoms": 100, "positions_from_the_learned_potential_A": [[1.67, 1.66, 6.71], [3.34, 3.33, 7.59], [0.0, 1.66, 9.53], [1.67, 3.33, 10.5], [0.0, 0.0, 12.39], [1.67, 1.67, 13.33], [1.67, 0.0, 15.22], [3.33, 1.67, 16.12], [0.0, 15.0, 18.82], [1.67, 6.67, 17.96], [1.67, 4.99, 6.71], [3.34, 6.66, 7.59], [0.0, 4.99, 9.53], [1.67, 6.66, 10.5], [0.0, 3.33, 12.39], [1.67, 5.0, 13.33], [1.67, 3.33, 15.22], [3.33, 5.0, 16.12], [3.33, 15.0, 18.82], [1.67, 13.34, 17.96], [1.67, 8.33, 6.71], [3.34, 9.99, 7.59], [0.0, 8.33, 9.53], [1.67, 10.0, 10.5], [0.0, 6.67, 12.39], [1.67, 8.34, 13.33], [1.67, 6.67, 15.22], [3.33, 8.34, 16.12], [0.0, 5.0, 18.82], [1.67, 3.33, 17.96], [1.67, 11.66, 6.71], [3.34, 13.33, 7.59], [0.0, 11.66, 9.53], [1.67, 13.33, 10.5], [0.0, 10.0, 12.39], [1.67, 11.67, 13.33], [1.67, 10.0, 15.22], [3.33, 11.67, 16.12], [3.33, 5.0, 18.82], [5.0, 6.67, 17.96], [1.67, 15.0, 6.71], [3.34, 16.66, 7.59], [0.0, 15.0, 9.53], [1.67, 16.67, 10.5], [0.0, 13.34, 12.39], [1.67, 15.0, 13.33], [1.67, 13.34, 15.22], [3.33, 15.0, 16.12], [0.0, 11.67, 18.82], [5.0, 16.67, 17.96], [5.0, 1.66, 6.71], [0.0, 3.33, 7.59], [3.34, 1.66, 9.53], [5.0, 3.33, 10.5], [3.33, 0.0, 12.39], [5.0, 1.67, 13.33], [5.0, 0.0, 15.22], [0.0, 1.67, 16.12], [6.67, 1.67, 18.82], [5.0, 13.34, 17.96], [5.0, 4.99, 6.71], [0.0, 6.66, 7.59], [3.34, 4.99, 9.53], [5.0, 6.66, 10.5], [3.33, 3.33, 12.39], [5.0, 5.0, 13.33], [5.0, 3.33, 15.22], [0.0, 5.0, 16.12], [3.33, 8.34, 18.82], [1.67, 10.0, 17.96], [5.0, 8.33, 6.71], [0.0, 9.99, 7.59], [3.34, 8.33, 9.53], [5.0, 10.0, 10.5], [3.33, 6.67, 12.39], [5.0, 8.34, 13.33], [5.0, 6.67, 15.22], [0.0, 8.34, 16.12], [3.33, 1.67, 18.82], [5.0, 10.0, 17.96], [5.0, 11.66, 6.71], [0.0, 13.33, 7.59], [3.34, 11.66, 9.53], [5.0, 13.33, 10.5], [3.33, 10.0, 12.39], [5.0, 11.67, 13.33], [5.0, 10.0, 15.22], [6.67, 11.67, 16.12], [3.33, 11.67, 18.82], [5.0, 3.33, 17.96], [5.0, 15.0, 6.71], [0.0, 16.66, 7.59], [3.34, 15.0, 9.53], [5.0, 16.67, 10.5], [3.33, 13.34, 12.39], [5.0, 15.0, 13.33], [5.0, 13.34, 15.22], [0.0, 15.0, 16.12], [0.0, 8.34, 18.82], [1.67, 16.67, 17.96], [5.82, 0.16, 33.6], [1.6, 13.21, 33.61], [5.49, 14.07, 33.4], [1.93, 15.97, 33.39], [5.36, 11.86, 31.8], [2.08, 1.5, 31.8], [0.38, 15.03, 30.95], [3.71, 15.01, 31.26], [2.03, 12.5, 30.78], [5.38, 0.86, 30.78], [5.32, 13.35, 29.17], [2.11, 0.02, 29.17], [0.38, 10.85, 28.74], [3.71, 10.85, 28.74], [2.04, 14.01, 28.07], [5.38, 16.03, 28.07], [5.38, 13.0, 26.31], [2.04, 0.37, 26.31], [5.38, 1.66, 26.31], [2.04, 11.71, 26.31], [5.53, 16.04, 24.52], [2.2, 14.0, 24.53], [0.33, 2.67, 23.88], [3.66, 2.36, 23.88], [1.83, 16.67, 23.43], [5.17, 13.37, 23.43], [5.5, 0.91, 21.83], [2.17, 12.45, 21.83], [0.35, 14.78, 21.52], [3.69, 15.26, 21.52], [1.66, 1.44, 20.93], [4.99, 11.93, 20.93], [5.82, 8.5, 33.6], [1.6, 4.87, 33.61], [5.49, 5.73, 33.4], [1.93, 7.63, 33.39], [5.36, 3.53, 31.8], [2.08, 9.84, 31.8], [0.38, 6.69, 30.95], [3.71, 6.68, 31.26], [2.03, 4.17, 30.78], [5.38, 9.2, 30.78], [5.32, 5.01, 29.17], [2.11, 8.36, 29.17], [0.38, 2.51, 28.74], [3.71, 2.52, 28.74], [2.04, 5.67, 28.07], [5.38, 7.7, 28.07], [5.38, 4.66, 26.31], [2.04, 8.7, 26.31], [5.38, 9.99, 26.31], [2.04, 3.38, 26.31], [5.53, 7.71, 24.52], [2.19, 5.66, 24.53], [0.33, 11.01, 23.88], [3.66, 10.7, 23.88], [1.83, 8.33, 23.43], [5.17, 5.04, 23.43], [5.5, 9.25, 21.83], [2.17, 4.12, 21.83], [0.35, 6.45, 21.52], [3.69, 6.92, 21.52], [1.66, 9.78, 20.93], [4.99, 3.59, 20.93]], "relaxed_positions_A": [[1.67, 1.66, 6.71], [3.34, 3.33, 7.59], [0.0, 1.66, 9.53], [1.67, 3.33, 10.5], [0.0, 0.0, 12.39], [1.67, 1.67, 13.33], [1.67, -0.0, 15.23], [3.32, 1.66, 16.11], [-0.02, 15.02, 18.83], [1.68, 6.66, 18.07], [1.67, 4.99, 6.71], [3.34, 6.66, 7.59], [0.0, 4.99, 9.53], [1.67, 6.66, 10.5], [0.0, 3.33, 12.39], [1.67, 5.0, 13.33], [1.67, 3.34, 15.23], [3.33, 5.02, 16.13], [3.32, 14.99, 18.83], [1.66, 13.34, 17.95], [1.67, 8.33, 6.71], [3.34, 9.99, 7.59], [0.0, 8.33, 9.53], [1.67, 10.0, 10.5], [0.0, 6.67, 12.39], [1.67, 8.34, 13.33], [1.67, 6.67, 15.25], [3.34, 8.32, 16.13], [-0.03, 4.97, 18.95], [1.68, 3.39, 17.95], [1.67, 11.66, 6.71], [3.34, 13.33, 7.59], [0.0, 11.66, 9.53], [1.67, 13.33, 10.5], [0.0, 10.0, 12.39], [1.67, 11.67, 13.33], [1.67, 10.0, 15.2], [3.35, 11.68, 16.11], [3.37, 5.01, 18.98], [5.02, 6.68, 18.07], [1.67, 15.0, 6.71], [3.34, 16.66, 7.59], [0.0, 15.0, 9.53], [1.67, 16.67, 10.5], [0.0, 13.34, 12.39], [1.67, 15.0, 13.33], [1.67, 13.34, 15.22], [3.34, 15.0, 16.11], [0.03, 11.62, 18.85], [4.99, 16.67, 17.94], [5.0, 1.66, 6.71], [0.0, 3.33, 7.59], [3.34, 1.66, 9.53], [5.0, 3.33, 10.5], [3.33, 0.0, 12.39], [5.0, 1.67, 13.33], [5.0, 0.0, 15.22], [0.01, 1.66, 16.11], [6.63, 1.74, 18.81], [5.0, 13.34, 18.02], [5.0, 4.99, 6.71], [0.0, 6.66, 7.59], [3.34, 4.99, 9.53], [5.0, 6.66, 10.5], [3.33, 3.33, 12.39], [5.0, 5.0, 13.33], [5.0, 3.34, 15.2], [0.01, 5.02, 16.13], [3.31, 8.37, 18.95], [1.65, 9.95, 17.79], [5.0, 8.33, 6.71], [0.0, 9.99, 7.59], [3.34, 8.33, 9.53], [5.0, 10.0, 10.5], [3.33, 6.67, 12.39], [5.0, 8.34, 13.33], [5.0, 6.67, 15.25], [-0.0, 8.32, 16.13], [3.37, 1.72, 18.85], [5.01, 9.95, 17.95], [5.0, 11.66, 6.71], [0.0, 13.33, 7.59], [3.34, 11.66, 9.53], [5.0, 13.33, 10.5], [3.33, 10.0, 12.39], [5.0, 11.67, 13.33], [5.0, 10.0, 15.23], [6.66, 11.68, 16.11], [3.29, 11.6, 18.81], [4.99, 3.39, 17.79], [5.0, 15.0, 6.71], [0.0, 16.66, 7.59], [3.34, 15.0, 9.53], [5.0, 16.67, 10.5], [3.33, 13.34, 12.39], [5.0, 15.0, 13.33], [5.0, 13.34, 15.23], [0.0, 15.0, 16.11], [0.04, 8.32, 18.98], [1.67, 16.67, 18.02], [5.8, 0.16, 33.62], [1.59, 13.2, 33.62], [5.47, 14.06, 33.41], [1.91, 15.96, 33.41], [5.35, 11.86, 31.82], [2.06, 1.5, 31.82], [0.37, 15.02, 30.96], [3.7, 15.01, 31.28], [2.01, 12.5, 30.8], [5.37, 0.86, 30.79], [5.31, 13.34, 29.19], [2.1, 0.01, 29.19], [0.36, 10.84, 28.75], [3.69, 10.85, 28.75], [2.03, 14.0, 28.09], [5.36, 16.03, 28.09], [5.36, 12.99, 26.32], [2.03, 0.36, 26.32], [5.36, 1.65, 26.32], [2.03, 11.71, 26.32], [5.55, 15.99, 24.57], [2.21, 14.04, 24.57], [0.32, 2.73, 23.94], [3.67, 2.32, 23.9], [1.78, 16.68, 23.44], [5.12, 13.35, 23.44], [5.59, 0.84, 22.14], [2.26, 12.51, 22.14], [0.42, 14.66, 21.48], [3.75, 15.37, 21.48], [1.63, 1.56, 20.98], [4.96, 11.8, 20.98], [5.8, 8.49, 33.62], [1.59, 4.86, 33.62], [5.47, 5.73, 33.41], [1.91, 7.62, 33.41], [5.35, 3.52, 31.82], [2.06, 9.83, 31.82], [0.37, 6.68, 30.96], [3.7, 6.67, 31.28], [2.01, 4.16, 30.8], [5.37, 9.19, 30.79], [5.31, 5.0, 29.19], [2.1, 8.35, 29.19], [0.36, 2.51, 28.75], [3.69, 2.51, 28.75], [2.03, 5.66, 28.09], [5.36, 7.69, 28.09], [5.36, 4.66, 26.32], [2.03, 8.7, 26.32], [5.36, 9.98, 26.32], [2.03, 3.37, 26.32], [5.52, 7.65, 24.51], [2.18, 5.71, 24.51], [0.33, 11.04, 23.89], [3.65, 10.63, 23.94], [1.75, 8.34, 23.34], [5.09, 5.01, 23.34], [5.54, 9.2, 22.08], [2.21, 4.15, 22.08], [0.29, 6.46, 21.33], [3.62, 6.89, 21.34], [1.66, 9.97, 20.77], [4.99, 3.38, 20.77]], "largest_force_eV_per_A": 0.057}, "notes_on_the_results": {"warnings": ["The joined cell has rearranged, moving an atom of Nb in NbP by 2.1 Å, and another search could end elsewhere.", "Alone, the slab of NbP has rearranged, moving an atom of Nb by 2.0 Å, much as in the joined cell. Its bare levels are that slab's, and the work is measured against it.", "The new slab is one more start, and not a search of the face's reconstructions, and the second joined cell is one more placing. A lower joined cell would have a higher work, and could have another line-up and dipole. The comparison with measurements had each search's own bare slabs and joined cell, so it doesn't test a work that is found this way.", "The pairs of endings were ranked before this one was started again, and another could come first if it were too. The standard errors don't allow for that, or for a tie between endings."]}, "run_times": ["structure search with the learned potential PET-MAD and D3 (164 atoms): 262 s on 16 vCPUs (AMD EPYC).", "r²SCAN+rVV10 relaxation of a slab in our DFT code, 7 runs (64 to 164 atoms): 107 to 2,211 s each on 16 vCPUs (Intel Xeon).", "r²SCAN+rVV10 single point of a slab in our DFT code, 7 runs (64 to 164 atoms): 78 to 487 s each on 16 vCPUs (Intel Xeon).", "r²SCAN+rVV10 single point of a slab in our DFT code, 2 runs (164 atoms): 188 to 291 s each on 16 vCPUs (Intel Xeon).", "r²SCAN+rVV10 single point of a slab in our DFT code, 3 runs (64 to 100 atoms): 91 to 191 s each on 8 vCPUs (AMD EPYC, Intel Xeon).", "r²SCAN+rVV10 relaxation of a slab in our DFT code, 2 runs (100 to 164 atoms): 185 to 926 s each on 16 vCPUs (Intel Xeon).", "search of a film's placings with the learned potential PET-MAD and D3 (164 atoms): 91 s on 16 vCPUs (AMD EPYC)."]}